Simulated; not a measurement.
{"formula": "Cs3Ba2NpS6", "space_group": "C2/m", "property": "Bader charges", "method": {"name": "r²SCAN+rVV10, with Bader's analysis of the density", "program": "our DFT code", "known_error": "In our tests on over 100 crystals, our DFT code's and VASP's mean charges of an element differed by 0.01 e in the median, and by about 0.3 e at most, in perchlorates, where our DFT code's match a calculation with all the electrons."}, "notes": ["A Bader charge is not an oxidation state: in a salt it's usually smaller, and in an alloy it also counts how the atoms share the space.", "Our own script averages the atoms' charges, and gives any maximum of the density on a bond between two like atoms of a non-metal or metalloid to those atoms.", "The values leave out spin–orbit coupling.", "The remaining notes are on the crystal's structure and ground state.", "A partly filled 5f shell has several states in r²SCAN, and a calculation can end in one that is up to 0.1 eV per atom above the lowest, with another gap and another ranking of the magnetic orders.", "The ground state's moments on neptunium are the spins alone, without the orbital moments that spin–orbit coupling brings. The real moments on neptunium, and their order, may be quite different, or they may vanish.", "r²SCAN puts the filled 5f levels of neptunium too high and the empty ones too low, so the real gap may be much wider than r²SCAN's.", "r²SCAN+rVV10 can choose the wrong magnetic order, or give one to a crystal that really has none."], "caution": "The crystal's structure or ground state is in some doubt; see the notes after the results.", "values": {"mean_charges_e": {"Cs": 0.79, "Ba": 1.47, "Np": 2.08, "S": -1.23}, "mean_basin_volumes_Å3": {"Cs": 39.0, "Ba": 27.9, "Np": 18.5, "S": 35.0}}, "structure": {"cell": {"a": 7.662, "b": 13.204, "c": 8.337, "beta": 107.69}, "sites": [["Cs", "2a", 0, 0, 0], ["Cs", "4g", 0, 0.3243, 0], ["Ba", "4h", 0, 0.1656, 0.5], ["Np", "2d", 0, 0.5, 0.5], ["S", "4i", 0.2821, 0, 0.6955], ["S", "8j", 0.206, 0.3574, 0.6904]], "relaxed_in": "r²SCAN+rVV10", "starting_structure": "a calculated one from the Alexandria database"}, "ground_state": {"method": "r²SCAN+rVV10", "program": "our DFT code", "energy_above_hull_meV_per_atom": 4, "magnetic_order": "antiferromagnetic", "kind_of_order_is_decided_in_this_method": false}, "notes_on_the_results": {"notes": ["The remaining notes are on the crystal's structure and ground state.", "The magnetic order is undecided, since the lowest states are too close to rank with confidence. The spins lie 7.6 Å or more apart and hardly couple, so they would be paramagnetic at all but the lowest temperatures.", "The gap depends on the order: in r²SCAN+rVV10 and on the same k-points, another state, with a net moment of 2.0 μB per formula unit, has a gap that is 0.13 eV narrower."]}, "run_times": {"this_property": ["Our DFT code, r²SCAN+rVV10 single point with Bader charges (24 atoms, 60 k-points, spin-polarised): 2.4 min on 16 vCPUs (Intel Xeon)."]}}